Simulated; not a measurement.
{"formula": "MgGa2SiAs4", "space_group": "I-42m", "property": "phonon spectrum", "method": {"name": "harmonic phonons by finite displacements in r²SCAN", "program": "The DFT code for the forces and phonopy 4.13 for the interpolation, with our own scripts for the force constants and sums", "known_error": "In our tests of r²SCAN on insulators without moments, the highest optical frequency at Γ, without any longitudinal shift, was typically 1.3% from the measured one (91 crystals) and the entropy at 298 K 1.2% (62), with nine in ten within about 6 and 4%, but one soft polar mode was 30% too low."}, "notes": ["The force constants are from frozen waves at 4 distinct wavevectors, on a superlattice that is at least 11 Å across.", "The LO–TO splitting is from Born charges and ε∞ found by perturbation theory with r²SCAN.", "The optical frequencies at Γ are without the shift of the longitudinal modes.", "The sums over the modes are given whether or not the crystal survives to each temperature, and leave out anharmonicity and thermal expansion.", "An instability between the calculated wavevectors could be missed, as could a weak one to a uniform strain.", "The Debye temperature is that of a Debye spectrum with the same mean frequency, and can lie far from the usual one, which rests on the sound waves.", "The dispersion's lines are in the reciprocal axes of the conventional cell, and run from Γ up to the wave that doubles the primitive cell. A point with * is interpolated, which is least sure for the lowest branches, and can make a real mode imaginary. At ζ = 0 the longitudinal modes have their shift for that direction.", "Wavevectors q are in the reciprocal axes of the conventional cell.", "The remaining notes are on the crystal's structure and ground state.", "The gap in r²SCAN is typically 20 to 30% too narrow, by our tests."], "values": {"has_imaginary_modes": false, "highest_frequency_cm-1": 401, "optical_frequencies_at_gamma_cm-1": [83, 83, 96, 122, 122, 133, 186, 194, 217, 217, 218, 241, 245, 245, 249, 307, 309, 309, 384, 384, 384], "highest_longitudinal_frequency_at_gamma_cm-1": 397, "frequencies_at_zone_boundary_cm-1": {"q = (1/2, 1/2, 0)": [61, 62, 71, 71, 73, 86, 105, 120, 168, 170, 206, 211, 221, 234, 237, 239, 249, 251, 307, 309, 311, 386, 387, 401], "q = (1/2, 0, 1/2)": [66, 76, 84, 90, 92, 102, 117, 137, 142, 153, 170, 198, 220, 225, 234, 240, 255, 256, 290, 315, 319, 376, 393, 396], "q = (0, 0, 1)": [68, 68, 77, 77, 79, 93, 93, 104, 123, 150, 210, 221, 226, 226, 232, 246, 246, 265, 306, 312, 312, 399, 399, 399]}, "dispersion_cm-1": {"(ζ, 0, 0)": {"ζ = 0": [0, 0, 0, 83, 84, 96, 122, 122, 133, 186, 194, 217, 218, 218, 241, 245, 249, 255, 307, 309, 316, 384, 384, 393], "ζ = 1/4*": [41, 47, 65, 88, 90, 95, 116, 118, 137, 181, 182, 207, 222, 222, 232, 243, 251, 258, 296, 314, 318, 380, 387, 393], "ζ = 1/2*": [70, 77, 80, 83, 98, 104, 113, 136, 139, 161, 168, 195, 218, 230, 234, 239, 254, 256, 290, 315, 319, 377, 392, 395], "ζ = 3/4*": [72, 81, 82, 83, 85, 93, 95, 118, 137, 153, 186, 207, 221, 235, 238, 244, 249, 256, 298, 315, 316, 389, 397, 398], "ζ = 1": [68, 68, 77, 77, 79, 93, 93, 104, 123, 150, 210, 221, 226, 226, 232, 246, 246, 265, 306, 312, 312, 399, 399, 399]}, "(ζ, ζ, 0)": {"ζ = 0": [0, 0, 0, 83, 84, 96, 122, 122, 133, 186, 194, 217, 218, 218, 241, 245, 249, 255, 307, 309, 316, 384, 384, 393], "ζ = 1/8*": [28, 32, 50, 83, 91, 93, 118, 118, 135, 185, 188, 212, 218, 222, 237, 244, 250, 256, 301, 309, 320, 382, 386, 392], "ζ = 1/4*": [50, 63, 79, 87, 87, 93, 104, 120, 133, 184, 188, 205, 223, 225, 230, 243, 251, 256, 297, 310, 320, 380, 390, 392], "ζ = 3/8*": [63, 71, 75, 76, 83, 88, 99, 118, 146, 185, 199, 205, 221, 230, 234, 241, 250, 253, 301, 311, 315, 383, 388, 398], "ζ = 1/2": [61, 62, 71, 71, 73, 86, 105, 120, 168, 170, 206, 211, 221, 234, 237, 239, 249, 251, 307, 309, 311, 386, 387, 401]}, "(0, 0, ζ)": {"ζ = 0": [0, 0, 0, 83, 83, 96, 122, 122, 133, 186, 194, 217, 217, 218, 245, 245, 249, 252, 309, 309, 311, 384, 384, 397], "ζ = 1/4*": [20, 20, 36, 84, 84, 94, 117, 117, 128, 189, 195, 214, 219, 219, 244, 244, 247, 255, 310, 310, 310, 386, 386, 397], "ζ = 1/2*": [40, 40, 70, 84, 84, 88, 107, 107, 119, 186, 195, 214, 223, 223, 243, 244, 244, 260, 309, 311, 311, 391, 391, 398], "ζ = 3/4*": [58, 58, 80, 80, 81, 98, 98, 100, 111, 166, 204, 219, 225, 225, 236, 245, 245, 263, 307, 312, 312, 397, 397, 399], "ζ = 1": [68, 68, 77, 77, 79, 93, 93, 104, 123, 150, 210, 221, 226, 226, 232, 246, 246, 265, 306, 312, 312, 399, 399, 399]}}, "density_of_states": {"bin_width_cm-1": 25, "percent_of_modes": [0, 1, 8, 16, 8, 3, 4, 8, 6, 15, 6, 3, 10, 0, 0, 12, 0]}, "mean_frequency_cm-1": 205, "mean_frequency_by_element_cm-1": {"Mg": 262, "Ga": 167, "Si": 341, "As": 176}, "debye_temperature_of_the_mean_frequency_K": 394, "widest_gap_cm-1": 55, "branch_groups": [{"branches": 18, "range_cm-1": [0, 265], "kinetic_energy_percent": {"As": 60, "Ga": 33}}, {"branches": 3, "range_cm-1": [290, 321], "kinetic_energy_percent": {"Mg": 75, "As": 24}}, {"branches": 3, "range_cm-1": [376, 401], "kinetic_energy_percent": {"Si": 81, "As": 18}}], "zero_point_energy_meV_per_atom": 38.2, "vibrational_free_energy_meV_per_atom": {"50 K": 38, "100 K": 34, "200 K": 18, "298 K": -9, "600 K": -132, "1000 K": -355}, "vibrational_entropy_J_per_K_mol_atoms": {"50 K": 3.2, "100 K": 9.8, "200 K": 21.7, "298 K": 30.3, "600 K": 46.9, "1000 K": 59.4}, "isochoric_heat_capacity_J_per_K_mol_atoms": {"50 K": 6.2, "100 K": 13.4, "200 K": 20.4, "298 K": 22.6, "600 K": 24.3, "1000 K": 24.7}, "isochoric_specific_heat_at_298_K_J_per_g_K": 0.368, "mean_on_site_force_constant_N_per_m": {"Mg": 109, "Ga": 139, "Si": 211, "As": 170}, "rms_displacement_along_one_axis_at_298_K_Å": {"Mg": 0.108, "Ga": 0.096, "Si": 0.086, "As": 0.089}, "rms_displacement_along_one_axis_at_0_K_Å": {"Mg": 0.059, "Ga": 0.044, "Si": 0.048, "As": 0.041}, "rms_displacement_by_axis_at_298_K_Å": {"Mg": {"c": 0.114, "perpendicular to c": 0.106}, "Ga": {"c": 0.098, "perpendicular to c": 0.095}, "Si": {"c": 0.083, "perpendicular to c": 0.088}, "As": {"c": 0.091, "perpendicular to c": 0.088}}}, "structure": {"cell": {"a": 5.769, "c": 11.111}, "sites": [["Mg", "2a", 0, 0, 0], ["Ga", "4d", 0, 0.5, 0.25], ["Si", "2b", 0, 0, 0.5], ["As", "8i", 0.2341, 0.2341, 0.3751]], "relaxed_in": "r²SCAN", "starting_structure": "a calculated one from the Alexandria database"}, "ground_state": {"method": "r²SCAN", "program": "dft", "energy_above_hull_meV_per_atom": 14, "magnetic_order": "none"}, "notes_on_the_results": {"notes": ["The zone's boundary is listed only where a wave doubles the cell. The softest mode there has 51% of its kinetic energy on Ga and 49% on As, and moves the atoms mostly perpendicular to c."]}, "run_times": {"this_property": ["r²SCAN single point, 11 runs (8 atoms, 128 k-points): 17 to 32 s each on 4 vCPUs (AMD EPYC), summing to 4.8 min.", "r²SCAN single point, 24 runs (16 atoms, 64 k-points): 15 to 24 s each on 16 vCPUs (AMD EPYC), summing to 7.5 min.", "r²SCAN DFPT permittivity and Born charges with their ground state (8 atoms, 147 k-points, 8×8×8 k-mesh for the density and further k-points of its own for the field's response): 35 s on 16 vCPUs (AMD EPYC).", "phonopy, phonon spectrum and thermal properties from given force constants (8 atoms): 2 s on 4 vCPUs (AMD EPYC).", "phonopy, phonon density of states from given force constants (8 atoms): 2 s on 4 vCPUs (AMD EPYC).", "phonopy, phonon dispersion from given force constants (8 atoms): 2 s on 4 vCPUs (AMD EPYC).", "Together these used 2.5 vCPU-hours."]}}